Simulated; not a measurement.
{"property": "adsorption energy", "adsorbate": "F", "adsorbate_name": "fluorine atom", "adsorbate_formula": "F", "surface": "bare Nb(110)", "series": ["Adsorption of single atoms on bare Nb(110), changing the element", "Adsorption of the radicals CH3, NH2, OH and F on bare Nb(110), changing the element", "Adsorption of F on the close-packed faces of bare metals, changing the metal"], "definition": "The energy of the slab with one adsorbate, less those of the relaxed clean slab and the free adsorbate, so that a negative one means binding. It has no zero-point, thermal or spin–orbit term.", "method": "Plane-wave PAW DFT, with a dipole correction and Gaussian smearing of 0.2 eV, extrapolated to none. r²SCAN+rVV10 relaxed the slabs at a cutoff of 570 eV with a Γ-centred 3×3 mesh. rev-vdW-DF2, vdW-DF2 and RPBE each relaxed the lowest structure and its references again, with no search of its own (so a looser form may be lower in it) and with the slab scaled to its own lattice, at 510 eV (570 for vdW-DF2). The free adsorbate is in a box, at Γ with 0.01 eV of smearing. The DFT code's cutoffs are the middle of a smooth edge, and its single points have its search for lower electronic states. The slab's runs have no spin, and that with the adsorbate was tested for a magnetic state.", "slab": "The slab was cut from the bulk crystal, with 4 atomic layers. The lowest 2 are held at the bulk's places. Its cell has 64 Nb, and one adsorbate on one side, which is 0.81 per nm².", "search": "The learned potential PET-MAD with D3 and another learned potential proposed poses from 128 starts and 8 further moves. DFT took a few steps in 4 trials, and went on to relax 2. The search didn't look for reactions with the surface or for sites beneath it, which may lie lower. Starts were put in contact, so a barrier may lie between the gas and a structure here.", "known_errors": "Against 21 measured energies of atoms, CH₃, CO and NO on late transition metals, most at a higher coverage than ours, r²SCAN+rVV10 failed our check. It missed them by 0.55 eV on average (23% of their mean), always binding too strongly, and changes between like cases by 0.14 eV (38%). The other methods' errors in the energies were 20% in rev-vdW-DF2, 8% in vdW-DF2 and 8% in RPBE. For CO and NO alone r²SCAN+rVV10's error was 51%, and it put CO on another site on 4 of 5 metals where it is measured on top. None of those adsorbates had F. Against the RPA on its own structures, on Cu, Ru, Mo and TiN, r²SCAN+rVV10 bound molecules more strongly by 0.42 eV on average (44%, in 38 cases), and atoms and radicals by 0.45 eV (12%, in 17). rev-vdW-DF2 did so by 21% and 13%. In 70 random cases, two searches that were at least as thorough as this one differed by over 0.05 eV in five (by up to 1.2 eV, or about 50%), and in a sixth only one of them found a minimum with the molecule whole. So a lower structure is missed in a few per cent or more. In 25 cases, 1.3 to 2 times the area moved the energy by 0.02 eV on average (1%), and 0.19 at most. On ten metallic faces two more held layers moved CO's and O's energies by 0.06 eV on average (2%), and by 0.13 at most.", "adsorption_energy_eV": {"r²SCAN+rVV10": -5.91, "rev-vdW-DF2": -5.85, "vdW-DF2": -5.68, "RPBE": -5.33}, "the_same_from_half_of_F2_eV": {"r²SCAN+rVV10": -5.05, "rev-vdW-DF2": -4.67, "vdW-DF2": -4.76, "RPBE": -4.35}, "in_r²SCAN+rVV10": {"geometry": {"about": "A bond here is a distance within 0.4 Å of the sum of two covalent radii, or 0.3 Å with H.", "binding": "It is bonded to 3 Nb of the surface, in a hollow with no atom of the next layer beneath it.", "bonds_to_the_surface": {"adsorbate F to surface Nb": {"ang": [2.21, 2.21, 2.28], "bond_index_ICOBI": [0.25, 0.25, 0.2]}}, "height_of_its_lowest_F_over_the_outermost_Nb_ang": 1.39, "largest_move_in_the_slab_but_for_H_ang": {"Nb": 0.13}, "shortest_distance_to_its_periodic_images_ang": 11.41}, "parts_of_the_energy_eV": {"straining_the_slab": 0.1, "joining_the_two_in_those_shapes": -6.01}, "rVV10's_term_within_the_whole_eV": -0.08, "bader_charges_e": {"net_on_the_adsorbate's_atoms": -0.8, "at_its_closest_bonds_before_and_after": {"surface Nb": [-0.11, 0.17]}}, "work_function_clean_and_covered_eV": [4.67, 4.62], "d_band_centre_of_the_clean_site_from_the_fermi_level_eV": {"Nb": 0.98}, "moments_muB": {"free_adsorbate": 1.0, "clean_slab": 0.0, "slab_with_the_adsorbate": 0.0, "of_which_on_the_adsorbate_by_hirshfeld": 0.0}, "vibrations": {"about": "Harmonic and unscaled. The slab is fixed but for atoms bonded to the adsorbate (unless 6.5 or more times as heavy as their partner), so some modes are partly the slab's. The zero-point change is with all of it fixed. The adsorbed list has only modes with over 12% of their kinetic energy on the adsorbate. Modes against the surface are rough, and those under 100 cm⁻¹ aren't listed.", "adsorbed_per_cm": [373], "change_of_zero_point_energy_on_adsorption_eV": 0.05}, "structure": {"about": "In Å, from the slab's nearest atom, with z along the outward normal.", "cell_ang": [[11.411, 0.0, 0.0], [-3.804, 10.758, 0.0], [0.0, 0.0, 24.0]], "adsorbate": ["F -1.46 -0.99 1.34"], "nearest_atoms_of_the_slab": ["Nb 0.00 0.00 0.00", "Nb -1.91 -2.70 0.00", "Nb -2.95 0.06 -0.03", "Nb 1.05 -2.76 -0.09", "Nb -0.96 -1.35 -2.25", "Nb -4.76 -2.69 -0.09", "Nb -0.96 2.69 -0.09", "Nb -1.92 1.35 -2.28", "Nb -3.82 -1.33 -2.28", "Nb -3.85 2.71 -0.05"]}}, "as_the_other_functionals_relaxed_it": {"rev-vdW-DF2": {"lattice_longer_by_percent": 0.0, "bond_from_its_F_to_Nb_ang": 2.24}, "vdW-DF2": {"lattice_longer_by_percent": 2.6, "bond_from_its_F_to_Nb_ang": 2.3}, "RPBE": {"lattice_longer_by_percent": 1.1, "bond_from_its_F_to_Nb_ang": 2.27}}, "orbital_levels_from_the_vacuum_eV": {"about": "An empty level within 1.2 eV of the vacuum is left out.", "r²SCAN+rVV10": {"free_adsorbate": {"highest_filled": -10.74, "lowest_empty": -8.07}}}, "runs_below": "They are those on the slab with its adsorbate, and any that ran out of memory. The references' had like inputs, and are left out with their warnings. The first steps were stopped after six on purpose, which the DFT code can call a failure.", "run_times": ["relaxations with a learned potential, and not DFT (65 atoms): 5 s on one shared H100.", "search for poses with the learned potential PET-MAD-S 1.6.0 and D3 (65 atoms): 266 s on 16 vCPUs (AMD EPYC).", "r²SCAN+rVV10 first steps from several poses in the DFT code (65 atoms): 1,442 s on 8 vCPUs (AMD EPYC).", "r²SCAN+rVV10 relaxation (65 atoms): 513 s on 8 vCPUs (AMD EPYC).", "r²SCAN+rVV10 forces at displaced structures, for vibrations, in the DFT code (65 atoms): 4,216 s on 8 vCPUs (AMD EPYC).", "r²SCAN+rVV10 single point (65 atoms): 1,088 s on 16 vCPUs (AMD EPYC).", "rev-vdW-DF2 relaxation (65 atoms): 251 s on 8 vCPUs (AMD EPYC).", "rev-vdW-DF2 single point (65 atoms): 102 s on 8 vCPUs (AMD EPYC).", "vdW-DF2 relaxation (65 atoms): 401 s on 8 vCPUs (AMD EPYC).", "vdW-DF2 single point (65 atoms): 150 s on 8 vCPUs (AMD EPYC).", "RPBE relaxation (65 atoms): 249 s on 8 vCPUs (AMD EPYC).", "RPBE single point (65 atoms): 124 s on 8 vCPUs (AMD EPYC)."]}